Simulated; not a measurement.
{"formula": "HfFe", "space_group": "Pm-3m", "property": "plasma frequency and Fermi velocity", "method": {"name": "r²SCAN", "program": "The DFT code and BoltzTraP2 26.3.1", "known_error": "In our tests on 28 metals, its plasma frequencies missed the measured ones by 13% in the median and were mostly too high, most of all in the magnets Fe and FeSn, at 1.7 and 2.6 times the measured."}, "notes": ["BoltzTraP2 interpolated the bands from 726 irreducible k-points. The sums over the Fermi surface are at 300 K, without spin–orbit coupling, averaged over magnetic domains. The plasma frequency is Drude's, unscreened. All electrons are taken to have one mean free path λ, which isn't calculated. Correlations that make electrons heavier are left out.", "These are the figures of the magnetic order that is given, and can change much with that order.", "The remaining notes are on the crystal's structure and ground state.", "r²SCAN puts the magnetic metals Cr, Fe and Co too low in energy beside many of their compounds, so one that has been made can seem unstable, most of all where that element is among its competing phases."], "caution": "The crystal's structure or ground state is in some doubt; see the notes after the results.", "structure": {"cell": {"a": 3.133}, "sites": [["Hf", "1a", 0, 0, 0], ["Fe", "1b", 0.5, 0.5, 0.5]], "relaxed_in": "r²SCAN", "starting_structure": "a calculated one, made by putting other elements into a structure from the Materials Project or the Crystallography Open Database and relaxing it with the learned potential PET-OMat"}, "values": {"plasma_frequency_eV": 3.62, "rms_fermi_velocity_1e5_m_per_s": 4.81, "resistivity_times_mean_free_path_1e-16_ohm_m2": 19.5}, "ground_state": {"method": "r²SCAN", "program": "dft", "energy_above_hull_meV_per_atom": 61, "magnetic_order": "antiferromagnetic"}, "notes_on_the_results": {"notes": ["On their own k-mesh, these sums have 0.33 states per eV and atom at the Fermi level.", "The remaining notes are on the crystal's structure and ground state.", "Learned potentials relaxed some other structures of this formula and put them higher, and DFT didn't calculate them, so one may still be lower.", "DFT often gives a metal weak moments that the real one lacks, so this one's may not be real.", "In its magnetic order, a distortion strains the crystal by up to 0.6%, which is averaged out in the structure that is given."]}, "run_times": {"this_property": ["r²SCAN single point with band energies, 5 runs (4 atoms, 3,388 k-points, spin-polarised): from 25 s (bands at 126 k-points) to 39 s (bands at 726 k-points) on 16 vCPUs (Intel Xeon), summing to 2.5 min.", "BoltzTraP2, band interpolation and Boltzmann transport, 3 runs (4 atoms, 10 bands): from 9 s (288 irreducible k-points) to 16 s (726 irreducible k-points) on 4 vCPUs (AMD EPYC), summing to 37 s.", "Together these used 43 vCPU-minutes."]}}